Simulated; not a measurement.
{"property": "XPS core-level shifts at a defect", "host": "α-Al₂O₃", "formula": "Al2O3", "space_group": "R-3c", "defect": "P on a site of Al", "symbol": "P_Al(-2)", "charge": -2, "series": ["Core-level shifts of P in α-Al₂O₃", "Core-level shifts of the host's atoms around a guest on a site of Al in α-Al₂O₃"], "method": "Every value is calculated by DFT, and not measured, in the plane-wave PAW program VASP 6.6.1. The cell has 190 sites, on a lattice from r²SCAN in our DFT code, with one mean-value k-point, a cutoff of 410 eV and the PAW files Al_GW, O and P_GW. The start is the lowest state of this charge in an earlier search of many sites, shapes and spins, in r²SCAN and HSE06. Its relaxation is in the meta-GGA r²SCAN, as a closed shell. That state's bonds, charges and core levels are used to choose at most three atoms, within 5.5 Å of the defect. On that structure, r²SCAN, the screened hybrid HSE06 and the GGA PBEsol give each one's binding energy as the difference of two total energies (ΔSCF), without and with a whole core hole. Its electron leaves the cell, the valence electrons relax, and the atoms and the other core electrons are held. The hole has no spin, and there is no spin–orbit coupling. Such an energy holds a constant of the PAW file, so only its shift is given, from a reference in the same supercell. Our own code aligns each cell with the perfect one by its far atoms' core levels, and takes out the potential of a charged defect's images, as Kumagai and Oba's point charges (Phys. Rev. B 89, 195205) in the crystal's calculated static permittivity. Bader charges are from critic2, with the smooth valence density summed in the whole density's basins, so they can differ from all-electron ones. The warm-ups start from neutral atoms' density, which in a charged cell draws a harmless warning from VASP's mixer (BRMIX).", "definitions": "A positive shift is to a higher binding energy. It's that between two peaks of one sample, with one Fermi level, in the limit of few defects. A defect that moves the Fermi level also moves all the peaks together, which isn't counted. A charged defect's own potential is counted, with no screening by free carriers or by a nearby defect of the other sign. The initial-state part is from the Kohn–Sham core level in the ground state, and the screening part is the rest, which is negative where the electrons screen the hole better than at the reference. The final state is the one that an SCF with a closed shell reached, and there are no satellites, widths or intensities. Few atoms lie beside a dilute defect, so a shift doesn't show that its peak could be seen. A small v is a vacancy.", "lab_check": "This method missed its lab check, whose mark was a mean miss of 25%. On 36 shifts of a host's atom with one or two known bonds changed, r²SCAN's mean miss was 0.63 eV, or 56% of the measured shifts' mean size (59% in HSE06 and 52% in PBEsol). Of the 34 that were measured at 0.3 eV or more, it gave 33 the right sign and 1 almost no shift, but it gave the smaller shift of Si–H in silicon the wrong sign. All are lines of O, C, Si, Ge or As, so no metal's line was checked, and none was measured at a lone defect in a bulk crystal. They are of the same bond at a surface, at an interface or in a film, where its strain, screening and charge differ. Our shift was too large in 13 of the 14 where our defect was charged (mostly O–H), and too small in 15 of the 22 where it was neutral. On 6 shifts between two forms of a guest, mostly in heavily doped or implanted samples, r²SCAN's mean miss was 2.55 eV (89%), with every sign right. Most of that miss is from two shifts in SiO₂ between forms of opposite charge, which it made about 2.5 times too large.", "known_error": "In our tests in r²SCAN, a cell about twice as large moved 35 shifts at 16 charged defects by a mean 0.02 eV (1.5% of their mean size) and at most 0.08, and 12 shifts at 6 neutral ones by a mean 0.04 eV (6%) and at most 0.15, at a deep defect in silicon. A cutoff of 600 eV with harder PAW files for the light elements moved 20 shifts by a mean 0.01 eV (0.7%). Like atoms' core levels in the perfect cells differ by up to 0.04 eV, and mostly by under 0.01, so a shift of under 0.1 eV means little. Searching 47 defects again, with three times the random moves, found a state that was over 0.1 eV lower at 5 of their 154 stable charges (3%), all in oxides.", "notes": ["In our tests on a few gas molecules, the frozen core of this PAW file for P made P 2p shifts about 8% larger than all-electron ΔSCF's in PySCF.", "In our tests on a few gas molecules, the frozen core of this PAW file for Al put two Al 2p shifts a mean 0.15 eV (12%) off all-electron ΔSCF's in PySCF."], "lines": [{"line": "P 2p", "atom": "P1", "which": "the defect's own P", "neighbours_in_r²SCAN": "3 O at 1.93 to 1.94 Å and 1 Al at 2.51 Å", "Bader_charge_in_r²SCAN_e": 0.58, "against": "the line of P_Al(+2) in the same crystal", "shift_eV": {"r²SCAN": -7.55, "HSE06": -7.38, "PBEsol": -7.07}, "agreement_between_methods": "The three methods agree on the sign. They span 0.48 eV, or 7% of their mean size.", "parts_in_r²SCAN_eV": {"initial_state": -7.65, "screening": 0.1}, "alignment_and_images_included_in_r²SCAN_eV": -1.3, "reference_sites_in_r²SCAN": [{"neighbours": "6 O at 1.69 to 1.81 Å", "Bader_charge_e": 3.58}]}, {"line": "Al 2p", "atom": "Al5", "which": "the Al whose bonds the defect changes most, or one of several such, which is on or near a site of its own, 2.5 Å from the nearest part of the defect", "neighbours_in_r²SCAN": "6 O at 1.82 to 2.35 Å", "Bader_charge_in_r²SCAN_e": 2.46, "against": "the line of Al in the perfect crystal", "shift_eV": {"r²SCAN": -0.79, "HSE06": -0.69, "PBEsol": -0.81}, "agreement_between_methods": "The three methods agree on the sign. They span 0.12 eV, or 16% of their mean size.", "parts_in_r²SCAN_eV": {"initial_state": -0.47, "screening": -0.32}, "alignment_and_images_included_in_r²SCAN_eV": -0.59, "reference_sites_in_r²SCAN": [{"neighbours": "6 O at 1.86 to 1.97 Å", "Bader_charge_e": 2.51}]}, {"line": "O 1s", "atom": "O4", "which": "the O whose bonds the defect changes most, or one of several such, which is on or near a site of its own, 1.9 Å from the nearest part of the defect", "neighbours_in_r²SCAN": "3 Al at 1.83 to 1.92 Å and 1 P at 1.94 Å", "Bader_charge_in_r²SCAN_e": -1.57, "against": "the line of O in the perfect crystal", "shift_eV": {"r²SCAN": -1.23, "HSE06": -1.23, "PBEsol": -1.19}, "agreement_between_methods": "The three methods agree on the sign. They span 0.04 eV, or 3% of their mean size.", "parts_in_r²SCAN_eV": {"initial_state": -0.64, "screening": -0.59}, "alignment_and_images_included_in_r²SCAN_eV": -0.6, "reference_sites_in_r²SCAN": [{"neighbours": "4 Al at 1.86 to 1.97 Å", "Bader_charge_e": -1.67}]}], "structure_in_r²SCAN": {"shape": "One P lies 0.84 Å from a 6-fold site of Al, with 3 O at 1.93 to 1.94 Å and 1 Al at 2.51 Å.", "largest_force_eV_per_Å": 0.02, "triplet_above_the_closed_shell_at_this_structure_and_k_point_eV": 2.35, "nearest_and_most_shifted_atoms": {"columns": "atom, x, y and z (Å from the defect's middle), Bader charge (e), and initial-state shift (eV; Al 2p, O 1s and P 2p) from its own site in the perfect crystal, or for one of the defect's own atoms from its reference", "rows": ["P1 0.000 0.000 0.000 +0.58 -7.65", "O2 1.927 -0.118 0.058 -1.58 -0.60", "O3 -1.064 -1.613 0.057 -1.58 -0.62", "O4 -0.865 1.734 0.059 -1.57 -0.64", "Al5 0.000 0.001 2.505 +2.46 -0.47", "O6 0.814 -1.357 -2.324 -1.64 -1.86", "O7 0.768 1.384 -2.325 -1.64 -1.86", "O8 -1.583 -0.026 -2.325 -1.64 -1.87", "O9 -1.789 0.103 2.188 -1.68 -0.49", "O10 0.806 -1.600 2.189 -1.68 -0.49", "O11 0.983 1.500 2.188 -1.68 -0.49", "Al12 2.450 1.431 0.876 +2.51 -0.57", "Al13 -2.464 1.408 0.876 +2.51 -0.58", "Al14 0.015 -2.838 0.876 +2.51 -0.58", "Al15 -2.314 -1.326 -1.371 +2.51 -0.77", "Al16 0.009 2.668 -1.370 +2.51 -0.77", "Al17 0.001 0.001 -3.291 +2.52 -1.34", "O18 -0.734 1.295 4.318 -1.66 -0.98", "O19 1.488 -0.011 4.318 -1.66 -0.98", "O20 -0.754 -1.282 4.319 -1.66 -0.98", "O21 -0.940 1.375 -4.360 -1.67 -0.98"]}, "references": {"P_Al(+2)": "One P lies on a 6-fold site of Al, with 6 O at 1.69 to 1.81 Å."}, "primitive_cell_Å": ["-4.7596 0.0000 0.0000", "2.3798 -4.1219 0.0000", "-2.3798 1.3740 4.3321"], "supercell_matrix": [[-2, -3, -1], [0, 2, -1], [3, 0, -1]], "nearest_image_Å": 12.7}, "run_times": ["r²SCAN relaxation in VASP, with core levels and a triplet's single point, 2 runs (190 atoms): 529 to 815 s each on 16 vCPUs (AMD EPYC).", "r²SCAN relaxation of the perfect cell in VASP, with core levels and Bader charges (190 atoms): 284 s on 16 vCPUs (AMD EPYC).", "r²SCAN single point in VASP, and its Bader charges in critic2, 3 runs (190 atoms): 193 to 373 s each on 16 vCPUs (AMD EPYC, Intel Xeon).", "r²SCAN single points without a core hole and with each, in VASP, from a semilocal warm-up, 4 runs (190 atoms): 305 to 653 s each on 16 vCPUs (AMD EPYC, Intel Xeon).", "HSE06 single point without a core hole, in VASP, from a semilocal warm-up, 3 runs (190 atoms): 927 to 1,066 s each on 16 vCPUs (AMD EPYC, Intel Xeon).", "HSE06 single point with a core hole, in VASP, from a semilocal warm-up, 6 runs (190 atoms): 841 to 1,263 s each on 16 vCPUs (AMD EPYC, Intel Xeon).", "PBEsol single points without a core hole and with each, in VASP, from a semilocal warm-up, 4 runs (190 atoms): 157 to 401 s each on 16 vCPUs (AMD EPYC, Intel Xeon).", "PBEsol single point without a core hole, in VASP, from a semilocal warm-up (190 atoms): 63 s on 16 vCPUs (Intel Xeon)."]}